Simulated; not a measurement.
{"formula": "CuGa(SO4)2", "space_group": "C2/m", "property": "electronic permittivity and Born charges", "method": {"name": "HSE06 perturbation theory, with the ions held, on the structure from r²SCAN", "program": "dft", "known_error": "In our tests of HSE06 on 19 crystals without moments, the electronic permittivity was typically 2% from the measured one, and at worst 35% too low."}, "notes": ["The indices and the reflectance, at normal incidence, hold well below the gap and above the vibrations, and the polarisability is by Clausius and Mossotti's relation. A single permittivity is a mean over directions, and the single index and the reflectance follow from the mean electronic permittivity. The principal indices are listed lowest first, and the birefringence is their spread.", "Tensors have x along a and y in the plane of a and b, and a Born tensor is that of the atom at its site's listed position, with a row for each direction of the field. An element's sites are numbered in the structure's order.", "The structure's stability wasn't tested in HSE06.", "The remaining notes are on the crystal's structure and ground state.", "r²SCAN binds monovalent Cu in oxides too weakly against divalent Cu and the metal, by about 0.1 eV for each Cu atom in our test against measurement. So it makes Cu₂O unstable against CuO and Cu, though the real one is stable.", "r²SCAN puts Cu's and Ag's filled d levels too high, so such a compound's gap is typically 0.8 to 1.5 eV too narrow, and can close."], "structure": {"cell": {"a": 8.051, "b": 5.131, "c": 7.43, "beta": 99.29}, "sites": [["Cu", "2a", 0, 0, 0], ["Ga", "2c", 0, 0, 0.5], ["S", "4i", 0.3256, 0, 0.2922], ["O", "4i", 0.2254, 0, 0.1109], ["O", "4i", 0.226, 0, 0.4422], ["O", "8j", 0.064, 0.2655, 0.6899]], "relaxed_in": "r²SCAN", "starting_structure": "a calculated one, made by putting other elements into a structure from the Materials Project or the Crystallography Open Database and relaxing it with the learned potential PET-OMat"}, "values": {"electronic_permittivity": 2.65, "refractive_index": 1.63, "principal_refractive_indices": [1.603, 1.625, 1.655], "birefringence": 0.051, "reflectance_below_the_gap": 0.057, "electronic_polarisability_Å3_per_formula_unit": 12.8, "electronic_permittivity_tensor": [[2.68, 0, 0.08], [0, 2.64, 0], [0.08, 0, 2.63]], "born_charges_e": [{"site": "Cu", "mean": 1.08, "tensor": [[1.21, 0, -0.03], [0, 0.72, 0], [0.17, 0, 1.31]]}, {"site": "Ga", "mean": 3.63, "tensor": [[3.75, 0, 0.59], [0, 3.95, 0], [-0.5, 0, 3.19]]}, {"site": "S", "mean": 3.93, "tensor": [[4.0, 0, -0.01], [0, 4.11, 0], [0.4, 0, 3.68]]}, {"site": "O1", "mean": -1.31, "tensor": [[-1.29, 0, -0.66], [0, -0.79, 0], [-0.61, 0, -1.86]]}, {"site": "O2", "mean": -1.61, "tensor": [[-2.27, 0, 0.86], [0, -0.99, 0], [0.78, 0, -1.58]]}, {"site": "O3", "mean": -1.68, "tensor": [[-1.46, -0.88, -0.24], [-0.85, -2.33, -0.34], [-0.21, -0.42, -1.25]]}]}, "ground_state": {"method": "r²SCAN", "program": "dft", "energy_above_hull_meV_per_atom": 41, "magnetic_order": "none"}, "run_times": {"this_property": ["HSE06 single point (12 atoms, 30 k-points): 19 s on 16 vCPUs (Intel Xeon).", "HSE06 DFPT permittivity and Born charges with their ground state (12 atoms, 30 k-points, further k-points of its own for the field's response): 55 s on 16 vCPUs (Intel Xeon).", "Together these used 20 vCPU-minutes."]}}